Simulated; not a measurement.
{"material": "amorphous SiO₂/largely crystalline HfO₂ with an oxide layer of 75% Ag and 25% B", "family": "dipole layers between amorphous silica and largely crystalline hafnia", "design": {"dopant": "B", "codopant": "Ag", "share": 75}, "added_cations_1e14_per_cm2": {"Ag": 5.44, "B": 1.81}, "method": "Learned potentials made this structure. NEP89 quenched the two films, and PET-MAD relaxed them, and then, with every mass set to 25 u, melted the middle of the stack at 5000 K, held it at 3200 K for 4.5 ps, cooled it to 1400 K in 9 ps and then to 100 K, and relaxed it. r²SCAN at 500 eV (PAW, Γ point, dipole correction) then relaxed it for up to 12 steps, towards 0.12 eV/Å. Atoms tagged 0 stayed where the potentials put them, and those tagged 2 moved as one body. The undoped stacks' and crystalline oxides' values were calculated beforehand in the DFT code, with the same PAW files. A threshold shift is the vacuum step of a blank, which is the same stack with a layer of HfO₂, less this stack's.", "check_against_measurements": "This method missed its check: for six elements, differences between mean shifts were 0.32 V off, where 0.25 was allowed and predicting no change gives 0.44. That supports a large change's direction, and not its size. The other quantities are unchecked. No measured shift was compared for Ag. No measured shift was compared for B.", "limits": "There is no silicon channel, gate metal or fixed charge, and the layer was put at the interface by hand. The potentials have no explicit long-range electrostatics. PET-MAD's energies favour large dipoles more than r²SCAN's do, so it probably exaggerates differences between layers. The slab's free faces can set its gap. The melt's height is fixed by an assumed volume for each oxide, which the added thickness mostly repeats.", "note": "This is one small glass. Its step scatters from glass to glass by 0.6 to 1.2 V, depending on the layer, so only the mean of many is a prediction. A state's shares are as the DFT code divides it among the atoms, and another division would give other shares.", "zero_of_the_shifts": "The blank only adds HfO₂ to HfO₂, which should shift nothing, yet its vacuum step lies 0.26 ± 0.05 V from that of the stack with no layer, for an unknown cause. So the zero of these shifts is unsure by about that much, and those from the blank were mostly more negative than the measured ones.", "threshold_shift_of_all_cells_V": {"mean": -0.777, "standard_error": 0.094, "cells": 124, "mean_from_the_stack_with_no_layer": -0.51}, "r2SCAN": {"vacuum_step_hafnia_less_silica_eV": -1.398, "slab_gap_eV": 2.0, "highest_filled_state_shares": {"O": 0.52, "Si": 0.03, "Hf": 0.0, "B": 0.0, "Ag": 0.45}, "lowest_empty_state_shares": {"O": 0.38, "Si": 0.01, "Hf": 0.08, "B": 0.0, "Ag": 0.52}, "threshold_shift_V": 0.624, "largest_force_left_eV_per_angstrom": 0.102, "dopants": {"Ag": {"effective_coordination_number": 2.78, "oxygen_bond_angstrom": 2.261, "share_of_its_oxygens_on_Si": 0.43, "share_of_its_oxygens_on_Hf": 0.71}, "B": {"effective_coordination_number": 2.98, "oxygen_bond_angstrom": 1.376, "share_of_its_oxygens_on_Si": 0.17, "share_of_its_oxygens_on_Hf": 0.83}}, "Si_O_Si_bridges": 44, "oxygens_on_one_Si": 8, "O_O_bonds": 0}, "structure_from_the_learned_potentials": {"cell_angstrom": [10.5, 10.5, 28.0], "elements": "O O O O O O Si O O O O Si O Si O O O O O O Si Si O O O Si O O Si Si O O Si O O O Si Si O O O Si O Si O Si O O O O O Si Si Si O O Si Si O Si O Si O Si O O O Si O O O Si O O O Hf O O O Hf Hf Hf O O O Hf Hf O O O O O O O O O O O Hf O O Hf O Hf O Hf O O Hf Hf O O Hf O O Hf Hf Hf O O O O O Hf Hf Hf O O O O O O Hf O O O Hf Hf O O Hf Hf O O O O B Ag Ag Ag O O Ag O B O Ag Ag", "tags": "10001101011011010100010001101011110100110100101110011000110110110010001012112222121121221212222111111221211221212112211222212111121221121112221211111111111111", "positions_angstrom": [[2.381, 6.631, 17.326], [0.661, 9.747, 8.014], [6.392, 0.08, 5.749], [7.056, 6.276, 7.639], [9.189, 1.476, 11.642], [6.579, 4.403, 9.504], [3.548, 4.322, 8.261], [1.03, 0.894, 12.806], [1.014, 5.761, 5.391], [2.318, 8.986, 10.433], [8.418, 4.639, 14.417], [2.032, 4.522, 5.69], [3.929, 7.11, 11.416], [6.51, 9.277, 9.815], [0.21, 8.219, 5.896], [8.57, 2.135, 9.297], [8.786, 9.761, 6.739], [3.609, 5.347, 9.503], [6.623, 9.384, 8.163], [3.448, 2.837, 8.908], [7.683, 5.137, 8.57], [3.775, 8.723, 11.162], [4.848, 4.446, 7.292], [6.923, 8.059, 5.814], [3.56, 4.6, 5.038], [10.211, 6.506, 9.388], [5.046, 4.639, 11.612], [0.083, 6.417, 7.802], [1.638, 10.025, 9.326], [8.781, 2.547, 7.763], [7.142, 8.19, 10.893], [2.446, 4.988, 11.946], [0.318, 1.499, 11.458], [3.996, 9.517, 12.578], [0.452, 0.403, 5.636], [0.836, 3.008, 11.258], [10.4, 6.648, 6.192], [6.131, 1.59, 6.316], [0.682, 5.363, 10.079], [8.429, 6.827, 12.839], [1.228, 3.154, 5.241], [0.908, 4.61, 11.464], [7.602, 1.926, 6.876], [0.953, 1.858, 6.202], [10.362, 7.943, 9.989], [5.069, 4.354, 5.685], [8.707, 5.871, 9.575], [4.926, 9.208, 10.118], [6.631, 2.417, 11.203], [2.431, 1.623, 6.812], [10.278, 2.245, 7.256], [0.896, 1.424, 14.339], [7.926, 1.524, 10.632], [3.51, 1.493, 8.004], [5.62, 2.829, 5.364], [5.017, 1.381, 7.47], [8.733, 5.258, 12.964], [6.47, 4.067, 11.079], [8.871, 6.285, 5.706], [3.752, 5.538, 11.106], [0.768, 0.583, 10.215], [7.275, 6.494, 6.047], [7.744, 4.544, 11.904], [7.568, 8.169, 12.503], [2.263, 4.556, 7.302], [8.531, 4.134, 7.631], [7.193, 0.144, 10.354], [10.399, 9.663, 6.568], [6.222, 5.468, 5.292], [3.064, 0.186, 8.813], [8.517, 9.397, 12.948], [7.186, 9.444, 6.628], [0.378, 6.826, 19.254], [3.98, 10.204, 22.95], [2.118, 9.573, 17.352], [9.182, 8.241, 18.915], [9.216, 2.557, 20.948], [7.476, 7.764, 22.904], [7.482, 10.206, 22.952], [5.727, 3.805, 22.532], [3.885, 0.022, 17.609], [7.479, 1.146, 21.427], [6.292, 8.156, 13.536], [7.468, 1.494, 19.252], [3.978, 2.511, 22.899], [0.306, 0.084, 17.485], [3.982, 6.391, 21.426], [9.229, 0.027, 21.138], [6.98, 1.968, 15.301], [3.977, 4.954, 22.958], [9.559, 9.041, 17.042], [2.222, 2.551, 20.947], [0.482, 4.951, 22.962], [9.224, 7.805, 20.946], [5.731, 0.028, 21.135], [7.456, 3.939, 19.227], [10.139, 2.417, 14.375], [5.727, 4.063, 17.349], [5.796, 2.573, 18.818], [7.687, 6.638, 19.182], [2.356, 1.78, 17.124], [5.732, 9.056, 22.524], [5.725, 2.554, 20.944], [3.998, 5.424, 17.667], [7.477, 4.956, 22.962], [9.225, 2.787, 18.834], [2.833, 3.998, 16.384], [0.472, 2.509, 22.902], [9.226, 3.806, 22.536], [5.699, 8.126, 18.729], [5.731, 5.275, 21.142], [4.03, 1.373, 19.239], [7.479, 6.394, 21.432], [3.791, 3.957, 19.003], [7.373, 9.126, 18.848], [2.233, 9.053, 22.525], [0.483, 6.388, 21.43], [8.666, 2.963, 15.503], [0.484, 3.893, 18.813], [2.238, 7.8, 20.94], [7.472, 2.512, 22.905], [3.986, 7.762, 22.898], [9.23, 5.278, 21.15], [2.086, 7.996, 18.829], [3.979, 1.142, 21.424], [2.119, 2.848, 18.941], [0.397, 9.33, 19.148], [3.993, 9.197, 19.092], [0.692, 0.19, 15.358], [0.488, 7.759, 22.896], [9.466, 1.726, 17.09], [2.231, 5.273, 21.14], [9.23, 9.057, 22.53], [2.21, 2.321, 14.792], [0.472, 1.39, 19.22], [0.48, 10.2, 22.955], [7.278, 5.255, 17.798], [4.788, 8.938, 14.492], [5.409, 1.392, 17.014], [2.227, 0.025, 21.136], [0.478, 1.141, 21.429], [2.228, 3.804, 22.532], [3.992, 6.655, 19.306], [5.732, 7.803, 20.94], [8.902, 4.302, 17.067], [5.006, 9.122, 16.681], [5.861, 1.296, 15.69], [8.987, 9.168, 14.997], [10.458, 8.764, 11.977], [2.638, 5.609, 14.763], [3.386, 7.613, 14.573], [5.728, 6.588, 17.352], [5.355, 0.98, 12.513], [10.316, 5.035, 12.593], [2.496, 2.719, 16.07], [5.126, 0.534, 14.8], [0.4, 5.564, 17.189], [1.656, 8.799, 14.787]]}, "structure_after_r2SCAN": {"cell_angstrom": [10.5, 10.5, 28.0], "elements": "O O O O O O Si O O O O Si O Si O O O O O O Si Si O O O Si O O Si Si O O Si O O O Si Si O O O Si O Si O Si O O O O O Si Si Si O O Si Si O Si O Si O Si O O O Si O O O Si O O O Hf O O O Hf Hf Hf O O O Hf Hf O O O O O O O O O O O Hf O O Hf O Hf O Hf O O Hf Hf O O Hf O O Hf Hf Hf O O O O O Hf Hf Hf O O O O O O Hf O O O Hf Hf O O Hf Hf O O O O B Ag Ag Ag O O Ag O B O Ag Ag", "tags": "10001101011011010100010001101011110100110100101110011000110110110010001012112222121121221212222111111221211221212112211222212111121221121112221211111111111111", "positions_angstrom": [[2.205, 6.59, 16.957], [0.661, 9.747, 8.014], [6.392, 0.08, 5.749], [7.056, 6.276, 7.639], [9.118, 1.419, 11.578], [6.547, 4.405, 9.462], [3.548, 4.322, 8.261], [0.989, 0.814, 12.582], [1.014, 5.761, 5.391], [2.242, 8.969, 10.37], [8.362, 4.664, 14.299], [2.032, 4.522, 5.69], [3.819, 7.085, 11.405], [6.442, 9.241, 9.774], [0.21, 8.219, 5.896], [8.515, 2.089, 9.274], [8.786, 9.761, 6.739], [3.614, 5.355, 9.486], [6.623, 9.384, 8.163], [3.448, 2.837, 8.908], [7.683, 5.137, 8.57], [3.696, 8.682, 11.074], [4.848, 4.446, 7.292], [6.923, 8.059, 5.814], [3.56, 4.6, 5.038], [10.194, 6.525, 9.381], [5.06, 4.671, 11.602], [0.083, 6.417, 7.802], [1.624, 10.046, 9.288], [8.781, 2.547, 7.763], [7.102, 8.106, 10.751], [2.446, 4.887, 11.904], [0.23, 1.501, 11.314], [3.91, 9.519, 12.451], [0.452, 0.403, 5.636], [0.718, 3.022, 11.152], [10.4, 6.648, 6.192], [6.131, 1.59, 6.316], [0.716, 5.423, 10.059], [8.448, 6.848, 12.721], [1.228, 3.154, 5.241], [0.888, 4.604, 11.408], [7.602, 1.926, 6.876], [0.953, 1.858, 6.202], [10.273, 7.958, 10.002], [5.069, 4.354, 5.685], [8.716, 5.839, 9.578], [4.857, 9.103, 10.025], [6.583, 2.429, 11.166], [2.431, 1.623, 6.812], [10.278, 2.245, 7.256], [0.841, 1.385, 14.088], [7.836, 1.486, 10.597], [3.51, 1.493, 8.004], [5.62, 2.829, 5.364], [5.017, 1.381, 7.47], [8.733, 5.28, 12.864], [6.462, 4.073, 11.036], [8.871, 6.285, 5.706], [3.739, 5.514, 11.086], [0.717, 0.648, 10.058], [7.275, 6.494, 6.047], [7.781, 4.532, 11.796], [7.501, 8.124, 12.353], [2.263, 4.556, 7.302], [8.531, 4.134, 7.631], [7.04, 0.128, 10.366], [10.399, 9.663, 6.568], [6.222, 5.468, 5.292], [3.064, 0.186, 8.813], [8.352, 9.436, 12.736], [7.186, 9.444, 6.628], [0.215, 6.773, 18.878], [3.801, 10.17, 22.57], [1.987, 9.535, 17.023], [9.021, 8.184, 18.549], [9.037, 2.523, 20.569], [7.297, 7.73, 22.525], [7.303, 10.172, 22.573], [5.548, 3.771, 22.153], [3.742, -0.012, 17.306], [7.3, 1.112, 21.048], [6.201, 8.013, 13.338], [7.297, 1.478, 18.878], [3.799, 2.477, 22.52], [0.169, 0.048, 17.174], [3.803, 6.357, 21.047], [9.05, -0.007, 20.759], [6.84, 1.906, 14.967], [3.798, 4.92, 22.578], [9.435, 8.997, 16.702], [2.043, 2.517, 20.568], [0.304, 4.917, 22.583], [9.045, 7.771, 20.567], [5.552, -0.006, 20.756], [7.259, 3.93, 18.86], [10.099, 2.403, 14.114], [5.559, 4.026, 16.965], [5.626, 2.568, 18.453], [7.49, 6.597, 18.786], [2.233, 1.76, 16.784], [5.553, 9.022, 22.145], [5.546, 2.52, 20.565], [3.838, 5.4, 17.279], [7.298, 4.922, 22.582], [9.049, 2.758, 18.473], [2.703, 3.977, 16.035], [0.294, 2.475, 22.523], [9.047, 3.772, 22.157], [5.561, 8.085, 18.338], [5.552, 5.241, 20.763], [3.85, 1.351, 18.889], [7.3, 6.36, 21.053], [3.628, 3.944, 18.639], [7.23, 9.089, 18.504], [2.054, 9.019, 22.146], [0.304, 6.354, 21.05], [8.556, 2.854, 15.196], [0.318, 3.871, 18.442], [2.059, 7.766, 20.561], [7.293, 2.478, 22.526], [3.807, 7.728, 22.518], [9.052, 5.245, 20.77], [1.933, 7.947, 18.458], [3.8, 1.108, 21.045], [1.957, 2.849, 18.574], [0.232, 9.287, 18.81], [3.848, 9.166, 18.769], [0.607, 0.159, 15.094], [0.309, 7.725, 22.517], [9.3, 1.648, 16.747], [2.052, 5.239, 20.76], [9.051, 9.023, 22.15], [2.18, 2.26, 14.459], [0.315, 1.367, 18.861], [0.302, 10.166, 22.576], [7.112, 5.205, 17.393], [4.726, 8.862, 14.29], [5.276, 1.367, 16.707], [2.048, -0.009, 20.757], [0.299, 1.107, 21.05], [2.05, 3.77, 22.153], [3.826, 6.627, 18.916], [5.553, 7.769, 20.561], [8.737, 4.164, 16.775], [4.941, 9.094, 16.439], [5.721, 1.246, 15.391], [8.862, 9.183, 14.722], [10.464, 8.772, 11.994], [2.509, 5.576, 14.378], [3.291, 7.598, 14.388], [5.562, 6.543, 16.943], [5.112, 1.015, 12.275], [10.332, 5.064, 12.557], [2.41, 2.687, 15.737], [4.965, 0.462, 14.552], [0.192, 5.549, 16.763], [1.476, 8.692, 14.514]]}, "run_times": ["melt and quench of 2 cells with the learned potential PET-MAD, 64 runs (158 atoms): 3,214 to 6,331 s each on 4 vCPUs (AMD EPYC, Intel Xeon).", "r²SCAN relaxation, 126 runs (158 atoms): 135 to 856 s each on 16 vCPUs (AMD EPYC, Intel Xeon).", "HSE06 single point, 4 runs (158 atoms): 378 to 540 s each on 16 vCPUs (AMD EPYC)."]}